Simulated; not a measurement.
{"formula": "Mg6CuIn2", "space_group": "P-62m", "property": "relaxed structure and formation energy", "method": {"name": "r²SCAN", "program": "dft", "known_error": "On alloys and other crystals with few anions or none in our tests, it missed measured formation enthalpies by 0.05 eV per atom and volumes by 1.5% on average. Its competing phases and elements may have used any of our builds. Put on one zero, their energies agreed within 0.13 meV per atom in nine of ten, but about one magnetic run in fifty ended in another state."}, "notes": ["A learned potential took the relaxation's first steps, and DFT finished it. No distortion of lower symmetry was looked for, except any that an order of spins or orbitals brings, so the crystal may be unstable against one.", "The hull is built from a list of measured and predicted phases of these elements, in the same method. Most of those were relaxed by a learned potential and then loosely by DFT, which in a few left the potential's cell as it was.", "In our tests the cohesive energies of 22 transition metals missed by 0.4 eV per atom on average, and a compound carries its elements' errors in proportion.", "The states at the Fermi level are averaged over about 0.1 eV.", "A label such as Mg1 counts that element's sites, in the structure's order.", "The formation energy is relative to hcp Mg, fcc Cu and tetragonal In.", "Our list of phases has no other structure of this formula, so none was compared."], "structure": {"cell": {"a": 8.001, "c": 3.401}, "sites": [["Mg", "3f", 0.3674, 0, 0], ["Mg", "3g", 0.7452, 0, 0.5], ["Cu", "1a", 0, 0, 0], ["In", "2d", "1/3", "2/3", 0.5]], "relaxed_in": "r²SCAN", "before_relaxation": {"source": "a calculated one from the Alexandria database", "space_group": "P-62m", "cell": {"a": 8.118, "c": 3.386}, "sites": [["Mg", "3f", 0.3642, 0, 0], ["Mg", "3g", 0.7439, 0, 0.5], ["Cu", "1a", 0, 0, 0], ["In", "2d", "1/3", "2/3", 0.5]]}}, "values": {"formation_energy_eV_per_atom": -0.113, "energy_above_hull_meV_per_atom": 5, "cohesive_energy_eV_per_atom": 2.22, "band_gap_eV": 0.0, "states_at_fermi_level_per_eV_per_atom": 0.38, "unenhanced_sommerfeld_coefficient_mJ_per_K2_per_mol_of_atoms": 0.9, "density_g_per_cm3": 3.87, "volume_Å3_per_atom": 20.95, "magnetic_order": "none", "dimensions_of_bonding": 3, "is_polar": false, "nearest_neighbours_Å": {"Mg–Cu": 2.65, "Mg–In": 3.03}, "neighbours": {"Mg1": "1 Cu at 2.94 Å, 4 In at 3.06 Å and 8 Mg (4 at 3.11, 2 at 3.40 and 2 at 3.47 Å)", "Mg2": "2 Cu at 2.65 Å (80° apart), 2 In at 3.03 Å and 10 Mg at 3.11 to 3.53 Å", "Cu": "9 Mg (6 at 2.65 and 3 at 2.94 Å)", "In": "9 Mg (3 at 3.03 and 6 at 3.06 Å) and 2 In at 3.40 Å"}, "shortest_distances_of_other_pairs_Å": {"Cu–Cu": 3.4}, "lowest_mixture_of_other_formulas": [{"formula": "Mg2In", "space_group": "P-62m", "share_of_atoms": 0.667, "formation_energy_eV_per_atom": -0.13, "structure_is_from": "the Materials Project"}, {"formula": "Mg2Cu", "space_group": "Fddd", "share_of_atoms": 0.333, "formation_energy_eV_per_atom": -0.095, "structure_is_from": "the Materials Project"}], "energy_above_that_mixture_meV_per_atom": 5}, "notes_on_the_results": {"notes": ["The relaxed crystal is itself among the listed phases, one from Alexandria.", "No lower state came from starting with parallel or opposed spins."]}, "run_times": {"relaxation_and_ground_state": ["The learned potential PET-MAD, first guess at the structure, which DFT may not use (9 atoms): 18 s on 4 vCPUs (AMD EPYC).", "r²SCAN single point, 8 runs (9 atoms): from 9 s (275 k-points, light settings) to 19 s (275 k-points, spin-polarised, light settings) on 4 vCPUs (AMD EPYC), summing to 1.9 min.", "r²SCAN single point, 3 runs (18 atoms, spin-polarised, light settings): from 14 s (150 k-points) to 36 s (198 k-points) on 16 vCPUs (AMD EPYC), summing to 65 s.", "r²SCAN relaxation (9 atoms, 275 k-points, 5 steps): 22 s on 4 vCPUs (AMD EPYC).", "r²SCAN relaxation (9 atoms, 540 k-points, 4 steps): 10 s on 16 vCPUs (AMD EPYC).", "r²SCAN single point with band energies (9 atoms, 300 k-points, bands at 118 k-points): 12 s on 16 vCPUs (AMD EPYC).", "Together these used 34 vCPU-minutes."]}}